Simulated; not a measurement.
{"formula": "YbNiH3", "space_group": "Pm-3m", "property": "electric field gradients and quadrupole couplings", "method": {"name": "r²SCAN", "program": "dft", "known_error": "In our tests on 74 crystals, 83 quadrupole couplings of various elements lay typically 10% from the measured ones, and within 25% four times in five, though small ones can be far off."}, "notes": ["The gradients are for atoms at rest. Vzz is the tensor's principal value of largest size. A coupling is the size of eQVzz/h, for the isotope's tabulated quadrupole moment Q (Stone, IAEA, INDC(NDS)-0833, 2021).", "Spin–orbit coupling is left out, which can move the gradients at and beside Yb. In our tests it moved some heavy elements' by next to nothing, and Bi's in Bi₂Se₃ by over half.", "Our tests had no ²H.", "The remaining notes are on the crystal's structure and ground state.", "r²SCAN binds trivalent Yb too weakly, by about 0.6 eV for each Yb atom beyond its usual error, and divalent YbCl₂ by 0.4, in our tests against measurement. It also puts Yb's filled 4f levels too high, which narrows the gap of a compound of divalent Yb or closes it."], "caution": "The crystal's structure or ground state is in some doubt; see the notes after the results.", "values": {"sites": {"Yb": {"Vzz_1e21_V_per_m2": 0.0}, "Ni": {"Vzz_1e21_V_per_m2": 0.0}, "H": {"Vzz_1e21_V_per_m2": 0.39, "asymmetry": 0.0, "Vzz_axis": "along ⟨100⟩ (towards a neighbouring Ni)", "isotope": "2H", "quadrupole_coupling_size_MHz": 0.027, "highest_NQR_line_MHz": 0.02}}}, "structure": {"cell": {"a": 3.487}, "sites": [["Yb", "1a", 0, 0, 0], ["Ni", "1b", 0.5, 0.5, 0.5], ["H", "3c", 0, 0.5, 0.5]], "relaxed_in": "r²SCAN", "starting_structure": "a calculated one from the Materials Project"}, "ground_state": {"method": "r²SCAN", "program": "dft", "energy_above_hull_meV_per_atom": 13, "magnetic_order": "none"}, "notes_on_the_results": {"notes": ["Among the atoms of H, Vzz lies along 3 different directions.", "The remaining notes are on the crystal's structure and ground state.", "Spin–orbit coupling takes the ground state's density of states at the Fermi level from 0.43 to 1.88 per eV per atom. So large a change may come from a sharp peak, and is then unreliable."]}, "run_times": {"this_property": ["r²SCAN single point with electric field gradients, 2 runs (5 atoms): 7 s (4,394 k-points) and 16 s (9,826 k-points) on 4 vCPUs (AMD EPYC)."]}}